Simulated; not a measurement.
{"material": "amorphous SiO₂/largely crystalline HfO₂ with an oxide layer of 75% Zr and 25% Lu", "family": "dipole layers between amorphous silica and largely crystalline hafnia", "design": {"dopant": "Zr", "codopant": "Lu", "share": 25}, "added_cations_1e14_per_cm2": {"Lu": 1.81, "Zr": 5.44}, "method": "Learned potentials made this structure. NEP89 quenched the two films, and PET-MAD relaxed them, and then, with every mass set to 25 u, melted the middle of the stack at 5000 K, held it at 3200 K for 4.5 ps, cooled it to 1400 K in 9 ps and then to 100 K, and relaxed it. r²SCAN at 500 eV (PAW, Γ point, dipole correction) then relaxed it for up to 12 steps, towards 0.12 eV/Å. Atoms tagged 0 stayed where the potentials put them, and those tagged 2 moved as one body. The undoped stacks' and crystalline oxides' values were calculated beforehand in the DFT code, with the same PAW files. A threshold shift is the vacuum step of a blank, which is the same stack with a layer of HfO₂, less this stack's.", "check_against_measurements": "This method missed its check: for six elements, differences between mean shifts were 0.32 V off, where 0.25 was allowed and predicting no change gives 0.44. That supports a large change's direction, and not its size. The other quantities are unchecked. No measured shift was compared for Lu. No measured shift was compared for Zr.", "limits": "There is no silicon channel, gate metal or fixed charge, and the layer was put at the interface by hand. The potentials have no explicit long-range electrostatics. PET-MAD's energies favour large dipoles more than r²SCAN's do, so it probably exaggerates differences between layers. The slab's free faces can set its gap. The melt's height is fixed by an assumed volume for each oxide, which the added thickness mostly repeats.", "note": "This is one small glass. Its step scatters from glass to glass by 0.6 to 1.2 V, depending on the layer, so only the mean of many is a prediction. A state's shares are as the DFT code divides it among the atoms, and another division would give other shares.", "zero_of_the_shifts": "The blank only adds HfO₂ to HfO₂, which should shift nothing, yet its vacuum step lies 0.26 ± 0.05 V from that of the stack with no layer, for an unknown cause. So the zero of these shifts is unsure by about that much, and those from the blank were mostly more negative than the measured ones. This layer's mean shift is negative from the blank and positive from the stack with no layer, so the calculation doesn't show which way it moves a threshold.", "threshold_shift_of_all_cells_V": {"mean": -0.093, "standard_error": 0.061, "cells": 127, "mean_from_the_stack_with_no_layer": 0.165}, "r2SCAN": {"vacuum_step_hafnia_less_silica_eV": -1.963, "slab_gap_eV": 4.241, "highest_filled_state_shares": {"Si": 0.02, "O": 0.95, "Hf": 0.01, "Zr": 0.03, "Lu": 0.0}, "lowest_empty_state_shares": {"Si": 0.0, "O": 0.39, "Hf": 0.31, "Zr": 0.29, "Lu": 0.01}, "threshold_shift_V": -0.129, "largest_force_left_eV_per_angstrom": 0.092, "dopants": {"Lu": {"effective_coordination_number": 5.9, "oxygen_bond_angstrom": 2.261, "share_of_its_oxygens_on_Si": 0.36, "share_of_its_oxygens_on_Hf": 0.55}, "Zr": {"effective_coordination_number": 5.21, "oxygen_bond_angstrom": 2.073, "share_of_its_oxygens_on_Si": 0.27, "share_of_its_oxygens_on_Hf": 0.62}}, "Si_O_Si_bridges": 44, "oxygens_on_one_Si": 9, "O_O_bonds": 0}, "structure_from_the_learned_potentials": {"cell_angstrom": [10.5, 10.5, 29.0], "elements": "Si O Si Si Si O O O O Si O O Si O O O O O Si O O Si O O Si Si O Si O Si O O O O Si O O Si O Si O O O Si Si O Si Si Si O Si O O O Si O O O O O O O O Si O O O O O Si O O O Hf Hf Hf Hf Hf Hf O Hf O Hf O O O O O Hf Hf O O O O Hf O O O Hf O O O O O Hf O O O O Hf Hf Hf Hf O O O O O O O O Hf O Hf O O O Hf O O O O Hf O O O O Hf O Hf O O Hf O O Zr Zr O O O O O O O O Zr O O O Zr Zr O Lu Zr Lu O O", "tags": "11110110001110111110001100100110001001000111100100111100011001000011011112122121111121212221122221111212121121221211221111211221112211222222122211111111111111111111111", "positions_angstrom": [[10.396, 5.944, 10.555], [7.599, 0.039, 11.626], [7.255, 9.014, 11.965], [2.215, 7.091, 9.441], [8.864, 7.868, 6.377], [2.087, 1.267, 12.26], [1.298, 5.775, 9.757], [5.533, 2.681, 6.714], [7.373, 4.471, 6.074], [2.384, 2.802, 8.93], [3.274, 9.824, 13.256], [9.436, 4.638, 10.334], [4.286, 4.511, 11.743], [10.433, 10.126, 8.605], [4.53, 10.381, 10.837], [8.788, 1.367, 9.767], [9.624, 7.239, 9.941], [3.544, 1.907, 9.646], [8.098, 7.384, 9.426], [9.747, 3.645, 5.425], [7.304, 3.575, 8.518], [9.928, 2.061, 5.805], [4.022, 5.978, 12.431], [0.725, 9.217, 12.514], [4.35, 5.27, 8.834], [6.373, 3.944, 7.225], [2.252, 7.898, 10.859], [0.784, 9.171, 7.593], [3.167, 4.187, 8.715], [3.259, 6.151, 13.829], [0.261, 8.824, 17.928], [6.188, 0.344, 5.695], [8.029, 0.079, 7.541], [1.421, 7.861, 8.278], [1.594, 2.722, 11.64], [2.064, 2.247, 7.466], [4.922, 0.519, 8.048], [7.612, 1.467, 10.895], [10.311, 8.581, 6.456], [8.949, 4.845, 6.207], [3.718, 6.763, 8.914], [7.081, 8.748, 17.968], [5.57, 1.648, 16.225], [8.425, 4.647, 9.038], [4.825, 0.965, 9.642], [1.906, 10.106, 6.91], [2.13, 1.106, 6.333], [1.565, 0.035, 13.253], [5.07, 1.144, 6.548], [5.334, 5.141, 7.566], [4.684, 10.214, 12.463], [5.749, 8.958, 12.611], [6.196, 1.692, 10.122], [7.454, 5.907, 9.369], [7.746, 10.481, 5.935], [3.649, 1.097, 5.75], [9.071, 6.394, 5.702], [4.963, 4.862, 10.302], [2.855, 3.753, 11.675], [9.815, 1.931, 7.434], [0.899, 1.515, 5.334], [2.665, 4.785, 14.423], [9.45, 4.824, 7.764], [9.256, 0.728, 8.373], [8.181, 7.773, 7.862], [7.981, 8.925, 5.495], [10.493, 0.843, 13.488], [5.236, 3.711, 12.752], [8.751, 1.072, 5.218], [1.354, 7.746, 12.205], [7.286, 8.255, 10.509], [1.204, 2.694, 10.023], [10.486, 6.326, 18.237], [7.047, 9.124, 23.353], [5.199, 7.834, 17.866], [8.797, 6.54, 22.254], [5.294, 1.288, 22.252], [3.705, 4.908, 19.685], [5.294, 6.537, 22.255], [8.769, 6.034, 16.375], [6.977, 5.06, 19.64], [7.23, 3.563, 17.828], [3.363, 4.978, 16.33], [3.67, 6.241, 18.086], [1.793, 10.419, 23.722], [6.476, 6.113, 17.79], [0.05, 5.131, 21.775], [1.839, 6.276, 20.085], [0.046, 9.127, 23.354], [1.794, 6.538, 22.258], [0.042, 10.38, 21.77], [3.809, 3.636, 17.978], [0.075, 1.2, 18.186], [3.543, 10.376, 21.768], [0.046, 3.874, 23.356], [7.046, 2.401, 21.964], [1.793, 2.725, 23.779], [5.307, 6.238, 20.158], [7.154, 4.792, 16.263], [1.789, 3.811, 19.678], [8.686, 6.244, 20.054], [8.796, 7.976, 23.781], [1.805, 1.044, 20.096], [5.294, 10.417, 23.724], [7.078, 10.03, 19.662], [0.046, 7.657, 21.964], [8.702, 3.713, 20.007], [7.511, 3.461, 14.732], [8.793, 10.417, 23.728], [3.464, 10.192, 19.603], [8.796, 1.289, 22.253], [3.546, 9.124, 23.352], [0.127, 10.149, 19.601], [1.795, 7.978, 23.782], [5.322, 0.989, 19.991], [5.236, 8.958, 16.165], [7.047, 10.374, 21.768], [3.544, 7.65, 21.966], [5.181, 9.0, 19.542], [8.882, 9.019, 19.615], [1.835, 8.992, 19.882], [5.287, 2.189, 18.234], [0.045, 2.408, 21.961], [1.817, 2.424, 18.274], [10.2, 3.758, 17.991], [7.046, 7.651, 21.965], [8.792, 5.166, 23.725], [1.776, 7.461, 18.388], [8.801, 0.98, 20.147], [8.813, 8.955, 16.056], [5.295, 2.725, 23.778], [3.541, 5.124, 21.772], [10.405, 4.97, 19.722], [5.442, 3.692, 19.774], [7.043, 5.125, 21.77], [3.544, 2.402, 21.964], [5.293, 5.166, 23.728], [3.544, 3.873, 23.355], [8.797, 2.725, 23.781], [1.792, 1.29, 22.25], [1.715, 6.444, 16.443], [5.296, 7.976, 23.778], [7.045, 3.872, 23.353], [1.795, 5.168, 23.735], [7.206, 0.914, 18.129], [9.517, 9.705, 14.298], [9.324, 2.543, 13.596], [3.46, 1.124, 18.131], [5.302, 0.94, 13.329], [9.996, 3.862, 14.969], [8.358, 8.588, 13.077], [5.243, 4.354, 15.686], [2.168, 7.368, 13.581], [4.054, 6.77, 15.129], [0.304, 6.497, 12.044], [8.819, 2.3, 18.601], [3.229, 8.775, 17.702], [1.384, 9.943, 14.837], [0.302, 3.236, 12.426], [8.98, 7.835, 17.752], [0.178, 4.997, 16.345], [8.251, 0.714, 14.702], [6.892, 10.305, 16.193], [5.742, 2.638, 14.322], [3.178, 8.777, 15.353], [1.797, 3.654, 16.624], [7.969, 2.522, 12.058]]}, "structure_after_r2SCAN": {"cell_angstrom": [10.5, 10.5, 29.0], "elements": "Si O Si Si Si O O O O Si O O Si O O O O O Si O O Si O O Si Si O Si O Si O O O O Si O O Si O Si O O O Si Si O Si Si Si O Si O O O Si O O O O O O O O Si O O O O O Si O O O Hf Hf Hf Hf Hf Hf O Hf O Hf O O O O O Hf Hf O O O O Hf O O O Hf O O O O O Hf O O O O Hf Hf Hf Hf O O O O O O O O Hf O Hf O O O Hf O O O O Hf O O O O Hf O Hf O O Hf O O Zr Zr O O O O O O O O Zr O O O Zr Zr O Lu Zr Lu O O", "tags": "11110110001110111110001100100110001001000111100100111100011001000011011112122121111121212221122221111212121121221211221111211221112211222222122211111111111111111111111", "positions_angstrom": [[10.391, 5.938, 10.543], [7.582, -0.001, 11.592], [7.215, 8.969, 11.899], [2.214, 7.085, 9.422], [8.864, 7.868, 6.377], [2.105, 1.305, 12.227], [1.297, 5.775, 9.753], [5.533, 2.681, 6.714], [7.373, 4.471, 6.074], [2.384, 2.802, 8.93], [3.243, 9.809, 13.154], [9.437, 4.632, 10.331], [4.282, 4.503, 11.661], [10.433, 10.126, 8.605], [4.494, 10.3, 10.745], [8.776, 1.357, 9.766], [9.613, 7.238, 9.947], [3.528, 1.898, 9.656], [8.093, 7.368, 9.408], [9.747, 3.645, 5.425], [7.304, 3.575, 8.518], [9.928, 2.061, 5.805], [4.03, 6.001, 12.281], [0.698, 9.232, 12.453], [4.35, 5.27, 8.834], [6.373, 3.944, 7.225], [2.245, 7.925, 10.819], [0.784, 9.171, 7.593], [3.167, 4.187, 8.715], [3.281, 6.167, 13.678], [0.315, 8.782, 17.706], [6.188, 0.344, 5.695], [8.029, 0.079, 7.541], [1.421, 7.861, 8.278], [1.593, 2.74, 11.584], [2.064, 2.247, 7.466], [4.922, 0.519, 8.048], [7.574, 1.428, 10.859], [10.311, 8.581, 6.456], [8.949, 4.845, 6.207], [3.718, 6.763, 8.914], [7.109, 8.677, 17.738], [5.617, 1.606, 16.006], [8.429, 4.637, 9.034], [4.796, 0.944, 9.62], [1.906, 10.106, 6.91], [2.13, 1.106, 6.333], [1.573, 0.058, 13.182], [5.07, 1.144, 6.548], [5.334, 5.141, 7.566], [4.655, 10.151, 12.363], [5.71, 8.896, 12.543], [6.16, 1.663, 10.11], [7.458, 5.893, 9.366], [7.746, 10.481, 5.935], [3.649, 1.097, 5.75], [9.071, 6.394, 5.702], [5.014, 4.822, 10.252], [2.837, 3.783, 11.592], [9.815, 1.931, 7.434], [0.899, 1.515, 5.334], [2.651, 4.81, 14.25], [9.45, 4.824, 7.764], [9.256, 0.728, 8.373], [8.181, 7.773, 7.862], [7.981, 8.925, 5.495], [10.499, 0.857, 13.39], [5.216, 3.699, 12.668], [8.751, 1.072, 5.218], [1.339, 7.766, 12.143], [7.236, 8.244, 10.441], [1.176, 2.679, 9.984], [10.55, 6.276, 18.019], [7.081, 9.038, 23.092], [5.237, 7.778, 17.657], [8.831, 6.454, 21.993], [5.329, 1.202, 21.99], [3.743, 4.834, 19.441], [5.329, 6.451, 21.994], [8.812, 6.044, 16.175], [7.017, 4.988, 19.381], [7.286, 3.541, 17.594], [3.452, 4.945, 16.119], [3.697, 6.186, 17.866], [1.828, 10.333, 23.461], [6.484, 6.058, 17.56], [0.084, 5.045, 21.513], [1.888, 6.192, 19.852], [0.08, 9.04, 23.092], [1.829, 6.452, 21.997], [0.077, 10.294, 21.508], [3.847, 3.571, 17.746], [0.111, 1.16, 17.932], [3.578, 10.29, 21.506], [0.08, 3.788, 23.094], [7.081, 2.315, 21.702], [1.828, 2.639, 23.518], [5.344, 6.167, 19.905], [7.202, 4.79, 16.037], [1.818, 3.737, 19.425], [8.712, 6.176, 19.778], [8.831, 7.889, 23.52], [1.842, 0.983, 19.832], [5.329, 10.33, 23.463], [7.117, 9.97, 19.41], [0.081, 7.571, 21.702], [8.752, 3.632, 19.776], [7.591, 3.447, 14.572], [8.828, 10.331, 23.467], [3.493, 10.123, 19.343], [8.831, 1.203, 21.992], [3.58, 9.038, 23.091], [0.163, 10.1, 19.346], [1.83, 7.892, 23.521], [5.352, 0.925, 19.74], [5.235, 8.918, 15.974], [7.082, 10.288, 21.507], [3.579, 7.564, 21.705], [5.223, 8.944, 19.323], [8.924, 8.962, 19.372], [1.859, 8.932, 19.682], [5.316, 2.133, 17.999], [0.079, 2.322, 21.699], [1.851, 2.372, 18.007], [10.229, 3.721, 17.74], [7.081, 7.565, 21.703], [8.827, 5.08, 23.464], [1.812, 7.41, 18.194], [8.839, 0.914, 19.887], [8.856, 8.979, 15.881], [5.33, 2.638, 23.516], [3.576, 5.038, 21.511], [10.443, 4.886, 19.462], [5.485, 3.624, 19.532], [7.077, 5.039, 21.508], [3.579, 2.315, 21.703], [5.328, 5.08, 23.466], [3.578, 3.787, 23.094], [8.831, 2.639, 23.52], [1.827, 1.204, 21.989], [1.775, 6.527, 16.214], [5.33, 7.89, 23.517], [7.08, 3.786, 23.092], [1.83, 5.082, 23.473], [7.237, 0.864, 17.887], [9.502, 9.704, 14.117], [9.328, 2.545, 13.474], [3.494, 1.07, 17.874], [5.297, 0.889, 13.173], [10.03, 3.851, 14.827], [8.324, 8.513, 12.988], [5.298, 4.293, 15.482], [2.197, 7.395, 13.49], [4.128, 6.73, 14.962], [0.305, 6.505, 12.029], [8.856, 2.253, 18.344], [3.272, 8.744, 17.55], [1.393, 9.976, 14.757], [0.291, 3.272, 12.337], [9.028, 7.794, 17.534], [0.256, 5.026, 16.118], [8.198, 0.698, 14.488], [6.886, 10.252, 15.973], [5.854, 2.567, 14.119], [3.135, 8.721, 15.248], [1.843, 3.684, 16.423], [7.877, 2.5, 12.022]]}, "run_times": ["melt and quench of 2 cells with the learned potential PET-MAD, 64 runs (167 atoms): 2,313 to 8,141 s each on 4 vCPUs (AMD EPYC, Intel Xeon).", "r²SCAN relaxation, 128 runs (167 atoms): 123 to 738 s each on 16 vCPUs (AMD EPYC, Intel Xeon).", "HSE06 single point, 4 runs (167 atoms): 659 to 696 s each on 16 vCPUs (AMD EPYC)."]}